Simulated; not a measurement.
{"formula": "Hf6PtAu", "space_group": "Pm-3", "property": "plasma frequency and Fermi velocity", "method": {"name": "r²SCAN", "program": "The DFT code and BoltzTraP2 26.3.1", "known_error": "In our tests on 28 metals, its plasma frequencies missed the measured ones by 13% in the median and were mostly too high, most of all in the magnets Fe and FeSn, at 1.7 and 2.6 times the measured."}, "notes": ["BoltzTraP2 interpolated the bands from 1325 irreducible k-points. The sums over the Fermi surface are at 300 K, without spin–orbit coupling. The plasma frequency is Drude's, unscreened. All electrons are taken to have one mean free path λ, which isn't calculated. Correlations that make electrons heavier are left out."], "structure": {"cell": {"a": 5.409}, "sites": [["Hf", "6f", 0.2477, 0, 0.5], ["Pt", "1a", 0, 0, 0], ["Au", "1b", 0.5, 0.5, 0.5]], "relaxed_in": "r²SCAN", "starting_structure": "a calculated one from the Alexandria database"}, "values": {"plasma_frequency_eV": 3.69, "rms_fermi_velocity_1e5_m_per_s": 3.32, "resistivity_times_mean_free_path_1e-16_ohm_m2": 13.7}, "ground_state": {"method": "r²SCAN", "program": "dft", "energy_above_hull_meV_per_atom": 64, "magnetic_order": "none"}, "notes_on_the_results": {"notes": ["On their own k-mesh, these sums have 0.94 states per eV and atom at the Fermi level."]}, "run_times": {"this_property": ["r²SCAN single point with band energies, 2 runs (8 atoms, 250 k-points): 14 s (bands at 35 k-points) and 19 s (bands at 88 k-points) on 4 vCPUs (Intel Xeon).", "r²SCAN single point with band energies, 7 runs (8 atoms, 250 k-points): from 10 s (bands at 195 k-points) to 73 s (bands at 1,325 k-points) on 16 vCPUs, summing to 2.7 min.", "BoltzTraP2, band interpolation and Boltzmann transport, 5 runs (8 atoms, 7 bands): from 3 s (35 irreducible k-points) to 16 s (1,325 irreducible k-points) on 4 vCPUs (Intel Xeon), summing to 32 s.", "Together these used 48 vCPU-minutes."]}}